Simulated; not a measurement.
{"material": "amorphous SiO₂/largely crystalline HfO₂ with an oxide layer of 75% Gd and 25% V", "family": "dipole layers between amorphous silica and largely crystalline hafnia", "design": {"dopant": "V", "codopant": "Gd", "share": 75}, "added_cations_1e14_per_cm2": {"Gd": 5.44, "V": 1.81}, "method": "Learned potentials made this structure. NEP89 quenched the two films, and PET-MAD relaxed them, and then, with every mass set to 25 u, melted the middle of the stack at 5000 K, held it at 3200 K for 4.5 ps, cooled it to 1400 K in 9 ps and then to 100 K, and relaxed it. r²SCAN in VASP at 420 eV (PAW, Γ point, dipole correction) then relaxed it for up to 12 steps, towards 0.12 eV/Å. Atoms tagged 0 stayed where the potentials put them, and those tagged 2 moved as one body. A threshold shift is the vacuum step of a blank, which is the same stack with a layer of HfO₂, less this stack's. The learned potential is poor for open 4f shells, so it melted Y in place of Gd, and only the DFT relaxation tells the two apart. There Gd is trivalent, with its 4f electrons held in the core, so their levels are left out of the gap. Our DFT code has no PAW file of Eu, Gd or Yb with 4f in the core, so VASP calculated these cells. The undoped ones are our DFT code's.", "check_against_measurements": "This method missed its check: for six elements, differences between mean shifts were 0.32 V off, where 0.25 was allowed and predicting no change gives 0.44. That supports a large change's direction, and not its size. The other quantities are unchecked. Measured with Gd alone, in other stacks: about −0.35 V from a cap of unknown dose, though +0.11 V without the gate's silicon overlayer (Caraveo-Frescas et al., Applied Physics Letters, 2012). No measured shift was compared for V.", "limits": "There is no silicon channel, gate metal or fixed charge, and the layer was put at the interface by hand. The potentials have no explicit long-range electrostatics. PET-MAD's energies favour large dipoles more than r²SCAN's do, so it probably exaggerates differences between layers. The slab's free faces can set its gap. The melt's height is fixed by an assumed volume for each oxide, which the added thickness mostly repeats.", "note": "This is one small glass. Its step scatters from glass to glass by 0.6 to 1.2 V, depending on the layer, so only the mean of many is a prediction. A state's shares are of its weight inside VASP's PAW spheres, and another division would give other shares.", "zero_of_the_shifts": "The blank only adds HfO₂ to HfO₂, which should shift nothing, yet its vacuum step lies 0.26 ± 0.05 V from that of the stack with no layer, for an unknown cause. So the zero of these shifts is unsure by about that much, and those from the blank were mostly more negative than the measured ones.", "threshold_shift_of_all_cells_V": {"mean": -0.349, "standard_error": 0.066, "cells": 128, "mean_from_the_stack_with_no_layer": -0.084}, "r2SCAN": {"vacuum_step_hafnia_less_silica_eV": -1.488, "slab_gap_eV": 2.539, "highest_filled_state_shares": {"Si": 0.0, "O": 0.95, "Hf": 0.05, "Gd": 0.0, "V": 0.0}, "lowest_empty_state_shares": {"Si": 0.0, "O": 0.19, "Hf": 0.02, "Gd": 0.01, "V": 0.77}, "threshold_shift_V": -0.365, "largest_force_left_eV_per_angstrom": 0.223, "dopants": {"Gd": {"effective_coordination_number": 5.78, "oxygen_bond_angstrom": 2.319, "share_of_its_oxygens_on_Si": 0.38, "share_of_its_oxygens_on_Hf": 0.5}, "V": {"effective_coordination_number": 3.92, "oxygen_bond_angstrom": 1.73, "share_of_its_oxygens_on_Si": 0.12, "share_of_its_oxygens_on_Hf": 0.38}}, "Si_O_Si_bridges": 43, "oxygens_on_one_Si": 10, "O_O_bonds": 0}, "structure_from_the_learned_potentials": {"cell_angstrom": [10.5, 10.5, 29.0], "elements": "Si Si Si O O O O O Si O O O O O O O O O Si O Si O O O Si O O O O O Si O Si O O Si Si O Si Si Si O O O Si O O O Si O O Si O Si Si O O O O O O O O Si O O O Si Si O Si Si Hf O O Hf Hf O Hf O O O O O O Hf O Hf O Hf Hf O O Hf Hf O O O O Hf O O Hf O O O O Hf Hf Hf O Hf O O O O O Hf O O O O O Hf O Hf Hf O Hf O O O Hf O Hf O O O O O Hf O O O O Gd O O O O O O O Gd O O O O V Gd V Gd Gd Gd O O", "tags": "1010001100100101101101001010101101011000111101100110110100011001010110001221222122211212222212121222111211211122111121211121212211112222212111211111111111111111111111", "positions_angstrom": [[3.936, 8.132, 12.313], [5.356, 6.507, 5.681], [5.588, 1.509, 9.008], [4.18, 5.397, 5.52], [1.628, 4.806, 5.448], [1.114, 8.47, 7.615], [5.183, 4.094, 12.233], [5.336, 2.281, 10.421], [8.049, 5.33, 5.893], [6.78, 2.412, 8.346], [8.695, 7.811, 15.421], [6.089, 2.103, 5.829], [2.906, 4.525, 7.744], [10.091, 1.923, 15.955], [0.042, 10.028, 5.816], [9.311, 2.594, 9.439], [3.472, 8.342, 13.86], [6.75, 5.894, 5.088], [2.967, 5.585, 8.947], [5.16, 9.14, 11.797], [1.043, 8.726, 6.023], [5.584, 7.914, 9.557], [2.514, 9.02, 5.464], [9.442, 9.755, 8.149], [0.299, 1.954, 9.344], [4.476, 9.098, 7.367], [2.764, 8.508, 11.287], [7.927, 3.803, 6.401], [0.845, 9.908, 12.649], [8.487, 1.21, 6.598], [8.942, 3.838, 10.416], [0.381, 1.132, 10.786], [0.017, 8.71, 8.773], [7.613, 3.558, 11.277], [3.513, 2.834, 5.807], [0.154, 0.87, 12.392], [7.367, 8.763, 15.377], [0.571, 7.324, 5.362], [4.574, 1.642, 6.18], [4.758, 7.742, 8.201], [6.164, 2.9, 11.698], [9.114, 0.947, 12.881], [5.87, 10.49, 9.474], [6.49, 1.82, 12.863], [0.358, 5.767, 5.801], [1.46, 3.063, 9.636], [0.595, 9.04, 10.222], [5.62, 6.753, 7.264], [9.351, 6.058, 8.327], [1.586, 5.615, 9.817], [8.736, 5.077, 9.431], [4.083, 9.208, 5.786], [4.148, 5.155, 9.992], [1.318, 4.284, 10.738], [9.804, 0.37, 7.02], [9.656, 7.401, 9.096], [4.896, 7.964, 5.062], [0.142, 5.61, 7.422], [4.504, 1.344, 7.785], [4.264, 6.511, 12.278], [2.52, 4.361, 11.855], [0.369, 1.413, 7.725], [4.37, 0.25, 5.362], [4.02, 5.03, 11.608], [9.456, 5.36, 5.066], [0.817, 7.446, 12.698], [3.315, 7.041, 8.367], [1.179, 8.617, 11.666], [6.113, 9.181, 10.39], [8.207, 6.273, 7.213], [3.06, 4.377, 6.121], [7.349, 2.369, 6.81], [6.216, 7.849, 18.571], [9.886, 5.281, 23.882], [6.389, 8.088, 23.937], [8.146, 10.199, 19.836], [1.139, 9.239, 23.506], [9.888, 0.031, 23.883], [8.137, 3.988, 23.511], [9.906, 9.075, 20.17], [1.138, 7.769, 22.116], [1.136, 5.244, 21.924], [2.886, 5.281, 23.878], [4.611, 1.255, 18.299], [4.048, 4.916, 15.435], [2.888, 1.405, 22.408], [4.493, 8.947, 18.279], [8.14, 9.238, 23.511], [6.385, 2.838, 23.938], [6.387, 1.402, 22.413], [1.137, 3.989, 23.506], [8.135, 2.517, 22.124], [7.942, 0.96, 18.259], [2.888, 6.655, 22.408], [6.421, 2.312, 18.622], [4.646, 10.494, 21.925], [6.343, 3.845, 20.01], [2.889, 8.091, 23.933], [4.643, 5.245, 21.926], [4.638, 3.989, 23.508], [6.434, 8.333, 14.095], [3.019, 3.827, 19.81], [9.947, 7.636, 18.734], [8.138, 7.768, 22.122], [2.762, 7.289, 16.336], [6.33, 8.307, 16.565], [8.137, 5.242, 21.928], [1.177, 4.9, 19.817], [8.189, 4.916, 19.696], [1.096, 10.238, 19.827], [4.64, 7.769, 22.12], [9.885, 1.403, 22.41], [2.925, 6.387, 20.243], [1.257, 3.704, 18.047], [8.739, 6.046, 17.951], [6.509, 6.388, 20.077], [8.137, 10.492, 21.928], [2.844, 7.705, 18.547], [6.387, 5.279, 23.885], [9.849, 1.072, 20.222], [1.243, 1.039, 18.286], [9.915, 3.865, 19.925], [1.136, 10.494, 21.924], [8.803, 5.832, 15.906], [9.891, 8.09, 23.934], [4.538, 10.324, 19.816], [4.641, 9.239, 23.508], [1.135, 2.518, 22.117], [2.804, 2.277, 18.413], [1.208, 6.256, 18.317], [2.822, 9.127, 20.077], [9.892, 6.363, 20.282], [6.389, 6.652, 22.412], [4.638, 2.519, 22.118], [9.887, 6.654, 22.409], [6.388, 0.029, 23.887], [2.889, 0.031, 23.876], [7.973, 3.57, 18.129], [2.886, 2.841, 23.932], [6.363, 1.166, 20.292], [4.681, 5.067, 19.776], [2.869, 1.175, 20.239], [9.888, 2.84, 23.935], [6.289, 9.19, 20.054], [7.567, 9.231, 11.008], [8.165, 2.17, 14.656], [7.699, 10.33, 15.094], [1.312, 10.332, 15.427], [8.167, 8.594, 18.459], [2.347, 2.397, 16.112], [1.061, 8.788, 18.244], [6.51, 5.597, 16.102], [4.607, 6.43, 18.251], [4.767, 7.214, 15.316], [6.19, 2.856, 15.798], [8.64, 4.217, 14.885], [0.278, 6.124, 15.563], [10.296, 4.165, 11.326], [5.43, 4.273, 16.258], [9.838, 2.29, 18.303], [1.128, 1.481, 15.277], [1.914, 5.12, 16.434], [1.25, 8.155, 14.715], [7.131, 10.152, 12.873], [0.973, 1.817, 13.517], [4.842, 3.812, 17.891]]}, "structure_after_r2SCAN": {"cell_angstrom": [10.5, 10.5, 29.0], "elements": "Si Si Si O O O O O Si O O O O O O O O O Si O Si O O O Si O O O O O Si O Si O O Si Si O Si Si Si O O O Si O O O Si O O Si O Si Si O O O O O O O O Si O O O Si Si O Si Si Hf O O Hf Hf O Hf O O O O O O Hf O Hf O Hf Hf O O Hf Hf O O O O Hf O O Hf O O O O Hf Hf Hf O Hf O O O O O Hf O O O O O Hf O Hf Hf O Hf O O O Hf O Hf O O O O O Hf O O O O Gd O O O O O O O Gd O O O O V Gd V Gd Gd Gd O O", "tags": "1010001100100101101101001010101101011000111101100110110100011001010110001221222122211212222212121222111211211122111121211121212211112222212111211111111111111111111111", "positions_angstrom": [[4.115, 8.188, 12.192], [5.356, 6.507, 5.681], [5.6, 1.499, 8.993], [4.18, 5.397, 5.52], [1.628, 4.806, 5.448], [1.114, 8.47, 7.615], [5.211, 4.083, 12.208], [5.346, 2.26, 10.412], [8.049, 5.33, 5.893], [6.78, 2.412, 8.346], [9.121, 7.902, 15.18], [6.089, 2.103, 5.829], [2.906, 4.525, 7.744], [10.499, 2.037, 15.642], [0.042, 10.028, 5.816], [9.379, 2.508, 9.569], [3.709, 8.451, 13.733], [6.75, 5.894, 5.088], [2.974, 5.585, 8.942], [5.361, 9.166, 11.71], [1.043, 8.726, 6.023], [5.615, 7.897, 9.53], [2.514, 9.02, 5.464], [9.442, 9.755, 8.149], [0.39, 1.968, 9.313], [4.476, 9.098, 7.367], [2.934, 8.558, 11.165], [7.927, 3.803, 6.401], [0.992, 9.86, 12.582], [8.487, 1.21, 6.598], [8.994, 3.824, 10.436], [0.688, 1.03, 10.625], [0.017, 8.71, 8.773], [7.625, 3.608, 11.242], [3.513, 2.834, 5.807], [0.438, 0.863, 12.226], [7.769, 8.829, 15.149], [0.571, 7.324, 5.362], [4.574, 1.642, 6.18], [4.758, 7.742, 8.201], [6.2, 2.906, 11.657], [9.391, 1.061, 12.653], [5.956, 10.49, 9.409], [6.623, 1.816, 12.775], [0.358, 5.767, 5.801], [1.467, 3.154, 9.634], [0.662, 8.98, 10.196], [5.62, 6.753, 7.264], [9.351, 6.058, 8.327], [1.607, 5.671, 9.834], [8.806, 5.012, 9.394], [4.083, 9.208, 5.786], [4.166, 5.136, 9.97], [1.34, 4.352, 10.767], [9.804, 0.37, 7.02], [9.64, 7.405, 9.091], [4.896, 7.964, 5.062], [0.142, 5.61, 7.422], [4.504, 1.344, 7.785], [4.406, 6.55, 12.204], [2.557, 4.444, 11.88], [0.369, 1.413, 7.725], [4.37, 0.25, 5.362], [4.075, 5.056, 11.59], [9.456, 5.36, 5.066], [1.059, 7.403, 12.609], [3.315, 7.041, 8.367], [1.354, 8.582, 11.578], [6.249, 9.165, 10.277], [8.207, 6.273, 7.213], [3.06, 4.377, 6.121], [7.349, 2.369, 6.81], [6.575, 7.962, 18.313], [10.242, 5.392, 23.556], [6.746, 8.199, 23.611], [8.5, 10.316, 19.528], [1.496, 9.35, 23.18], [10.244, 0.142, 23.557], [8.493, 4.099, 23.185], [10.273, 9.195, 19.854], [1.494, 7.88, 21.79], [1.492, 5.356, 21.598], [3.243, 5.392, 23.551], [4.965, 1.377, 18.01], [4.423, 4.998, 15.123], [3.244, 1.516, 22.081], [4.85, 9.048, 17.982], [8.496, 9.349, 23.184], [6.741, 2.949, 23.612], [6.743, 1.513, 22.087], [1.494, 4.1, 23.179], [8.492, 2.628, 21.798], [8.271, 1.07, 17.955], [3.245, 6.766, 22.081], [6.77, 2.422, 18.311], [5.002, 10.605, 21.599], [6.677, 3.966, 19.688], [3.245, 8.202, 23.607], [4.999, 5.356, 21.6], [4.994, 4.1, 23.182], [6.828, 8.389, 13.877], [3.372, 3.954, 19.526], [10.298, 7.747, 18.447], [8.495, 7.879, 21.795], [3.081, 7.35, 16.127], [6.736, 8.367, 16.327], [8.493, 5.353, 21.601], [1.514, 5.01, 19.527], [8.528, 5.027, 19.4], [1.451, 10.343, 19.507], [4.997, 7.88, 21.793], [10.242, 1.514, 22.084], [3.286, 6.507, 19.936], [1.613, 3.798, 17.801], [9.064, 6.169, 17.685], [6.857, 6.506, 19.796], [8.493, 10.604, 21.602], [3.192, 7.806, 18.254], [6.743, 5.39, 23.558], [10.204, 1.178, 19.911], [1.635, 1.142, 17.983], [10.248, 4.002, 19.621], [1.492, 10.605, 21.597], [9.124, 5.912, 15.652], [10.247, 8.201, 23.608], [4.891, 10.435, 19.501], [4.998, 9.35, 23.182], [1.492, 2.629, 21.79], [3.169, 2.393, 18.149], [1.549, 6.359, 18.051], [3.17, 9.253, 19.748], [10.238, 6.485, 19.986], [6.745, 6.763, 22.085], [4.995, 2.63, 21.792], [10.243, 6.765, 22.083], [6.744, 0.14, 23.56], [3.245, 0.142, 23.55], [8.304, 3.697, 17.827], [3.242, 2.952, 23.605], [6.723, 1.29, 19.979], [5.024, 5.18, 19.479], [3.232, 1.291, 19.939], [10.244, 2.951, 23.609], [6.637, 9.326, 19.752], [7.747, 9.18, 10.776], [8.468, 2.246, 14.444], [8.083, 10.394, 14.893], [1.762, 10.457, 15.232], [8.517, 8.707, 18.201], [2.754, 2.569, 15.84], [1.405, 8.884, 17.925], [6.856, 5.685, 15.876], [4.973, 6.544, 17.954], [5.108, 7.289, 15.108], [6.528, 2.881, 15.627], [8.913, 4.317, 14.632], [0.59, 6.137, 15.358], [10.325, 4.201, 11.362], [5.779, 4.352, 15.996], [10.189, 2.403, 17.996], [1.561, 1.593, 15.011], [2.293, 5.15, 16.152], [1.472, 8.233, 14.617], [7.458, 10.209, 12.644], [1.347, 1.834, 13.234], [5.131, 3.936, 17.61]]}, "run_times": ["melt and quench of 2 cells with the learned potential PET-MAD, 64 runs (166 atoms): 2,123 to 7,068 s each on 4 vCPUs (AMD EPYC, Intel Xeon).", "r²SCAN relaxation in VASP, 128 runs (166 atoms): 1,186 to 7,533 s each on 16 vCPUs (AMD EPYC, Intel Xeon).", "HSE06 single point in VASP, 4 runs (166 atoms): 1,596 to 2,105 s each on 16 vCPUs (AMD EPYC)."]}